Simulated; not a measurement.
{"formula": "Dy2OS2", "space_group": "Pnma", "property": "phonon spectrum", "method": {"name": "harmonic phonons by finite displacements in r²SCAN", "program": "Our DFT code for the forces and phonopy 4.13 for the interpolation, with our own scripts for the force constants and sums", "known_error": "In our tests of r²SCAN on insulators without moments, the highest optical frequency at Γ, without any longitudinal shift, was typically 1.3% from the measured one (91 crystals) and the entropy at 298 K 1.2% (62), with nine in ten within about 6 and 4%, but one soft polar mode was 30% too low."}, "notes": ["The force constants are from frozen waves at 8 distinct wavevectors, on a superlattice that is at least 7 Å across.", "The LO–TO splitting is from Born charges and ε∞ found by perturbation theory in our DFT code with r²SCAN.", "The optical frequencies at Γ are without the shift of the longitudinal modes.", "On a superlattice under 10 Å across the displacements may be off by 5% or more, since it has few of the long waves on which they rest.", "The sums over the modes are given whether or not the crystal survives to each temperature, and leave out anharmonicity and thermal expansion.", "The sums also lack the part of the 4f electrons that are held in the core.", "An instability between the calculated wavevectors could be missed, as could a weak one to a uniform strain.", "The Debye temperature is that of a Debye spectrum with the same mean frequency, and can lie far from the usual one, which rests on the sound waves.", "The dispersion's lines are in the reciprocal axes of the conventional cell, and run from Γ up to the wave that doubles the primitive cell. A point with * is interpolated, which is least sure for the lowest branches, and can make a real mode imaginary. At ζ = 0 the longitudinal modes have their shift for that direction. On a superlattice under 10 Å across, a low mode with * can be off by half or more, as one was in our test of HfVGe.", "Wavevectors q are in the reciprocal axes of the conventional cell.", "Our tests of these vibrations against measurement had no crystal with a partly filled 4f shell in the core.", "The remaining notes are on the crystal's structure and ground state.", "Dy is calculated as trivalent, with its 4f electrons held in the core, so their moment and levels are left out. Its PAW file is pslibrary's, regenerated with an added f projector that was set by agreement with VASP.", "The gap in r²SCAN is usually too narrow, but the 4f levels that are left out, above all Pr's and Tb's, can really lie inside a wide gap, and make the real one narrower still."], "structure": {"cell": {"a": 15.536, "b": 3.796, "c": 6.727}, "sites": [["Dy", "4c", 0.0408, 0.25, 0.2054], ["Dy", "4c", 0.1645, 0.25, 0.7557], ["O", "4c", 0.0307, 0.25, 0.8689], ["S", "4c", 0.3187, 0.25, 0.5454], ["S", "4c", 0.4004, 0.25, 0.0133]], "relaxed_in": "r²SCAN", "starting_structure": "a measured one from the Crystallography Open Database"}, "values": {"has_imaginary_modes": false, "highest_frequency_cm-1": 539, "optical_frequencies_at_gamma_cm-1": [29, 39, 63, 64, 65, 66, 73, 84, 84, 88, 102, 102, 104, 111, 122, 129, 133, 147, 148, 167, 168, 170, 179, 189, 192, 195, 196, 197, 198, 205, 211, 216, 227, 231, 235, 239, 244, 246, 264, 271, 289, 297, 297, 298, 313, 379, 379, 418, 419, 423, 425, 458, 458, 489, 510, 514, 537], "highest_longitudinal_frequency_at_gamma_cm-1": 539, "frequencies_at_zone_boundary_cm-1": {"q = (1/2, 0, 0)": [20, 20, 25, 25, 43, 43, 65, 65, 69, 69, 84, 84, 96, 96, 102, 102, 118, 118, 131, 131, 153, 153, 167, 167, 185, 185, 190, 190, 196, 196, 198, 198, 208, 208, 223, 223, 233, 233, 245, 245, 267, 267, 285, 285, 297, 297, 314, 314, 379, 379, 418, 418, 426, 426, 458, 458, 512, 512, 538, 538], "q = (0, 0, 1/2)": [47, 47, 51, 51, 51, 51, 62, 62, 79, 79, 83, 83, 97, 97, 103, 103, 114, 114, 125, 125, 147, 147, 162, 162, 172, 172, 182, 182, 190, 190, 192, 192, 214, 214, 219, 219, 235, 235, 245, 245, 277, 277, 286, 286, 288, 288, 331, 331, 380, 380, 418, 418, 456, 456, 458, 458, 498, 498, 519, 519], "q = (1/2, 0, 1/2)": [47, 47, 51, 51, 52, 52, 62, 62, 79, 79, 84, 84, 103, 103, 103, 103, 105, 105, 128, 128, 154, 154, 155, 155, 177, 177, 178, 178, 191, 191, 191, 191, 216, 216, 217, 217, 235, 235, 245, 245, 279, 279, 281, 281, 291, 291, 331, 331, 380, 380, 418, 418, 453, 453, 458, 458, 501, 501, 518, 518], "q = (0, 1/2, 0)": [71, 71, 73, 73, 82, 82, 91, 91, 103, 103, 109, 109, 113, 113, 115, 115, 145, 145, 150, 150, 162, 162, 165, 165, 179, 179, 181, 181, 201, 201, 207, 207, 247, 247, 248, 248, 255, 255, 257, 257, 275, 275, 277, 277, 291, 291, 295, 295, 381, 381, 382, 382, 434, 434, 435, 435, 516, 516, 519, 519], "q = (1/2, 1/2, 0)": [72, 72, 72, 72, 86, 86, 86, 86, 107, 107, 107, 107, 114, 114, 114, 114, 148, 148, 148, 148, 163, 163, 163, 163, 180, 180, 180, 180, 204, 204, 204, 204, 248, 248, 248, 248, 256, 256, 256, 256, 276, 276, 276, 276, 293, 293, 293, 293, 381, 381, 381, 381, 434, 434, 434, 434, 518, 518, 518, 518], "q = (0, 1/2, 1/2)": [73, 73, 73, 73, 81, 81, 89, 89, 104, 104, 109, 109, 114, 114, 115, 115, 143, 143, 144, 144, 167, 167, 168, 168, 180, 180, 180, 180, 196, 196, 204, 204, 249, 249, 251, 251, 258, 258, 260, 260, 276, 276, 277, 277, 281, 281, 281, 281, 383, 383, 383, 383, 434, 434, 434, 434, 516, 516, 519, 519], "q = (1/2, 1/2, 1/2)": [73, 73, 73, 73, 85, 85, 85, 85, 107, 107, 107, 107, 115, 115, 115, 115, 144, 144, 144, 144, 168, 168, 168, 168, 180, 180, 180, 180, 200, 200, 200, 200, 250, 250, 250, 250, 259, 259, 259, 259, 277, 277, 277, 277, 281, 281, 281, 281, 383, 383, 383, 383, 434, 434, 434, 434, 518, 518, 518, 518]}, "dispersion_cm-1": {"(ζ, 0, 0)": {"ζ = 0": [0, 0, 0, 29, 40, 63, 64, 65, 66, 73, 84, 84, 88, 102, 102, 104, 111, 125, 129, 133, 147, 157, 167, 168, 179, 189, 192, 194, 195, 196, 197, 198, 205, 211, 219, 227, 231, 235, 244, 246, 264, 271, 279, 289, 297, 297, 313, 316, 379, 379, 418, 419, 425, 427, 458, 458, 510, 514, 537, 539], "ζ = 1/4*": [11, 13, 23, 27, 35, 59, 63, 66, 66, 72, 84, 84, 90, 102, 102, 102, 113, 123, 129, 133, 149, 156, 167, 168, 181, 189, 190, 192, 195, 197, 198, 198, 205, 210, 220, 226, 232, 234, 244, 246, 265, 269, 281, 288, 297, 297, 313, 315, 379, 379, 418, 419, 426, 427, 458, 458, 510, 513, 537, 538], "ζ = 1/2": [20, 20, 25, 25, 43, 43, 65, 65, 69, 69, 84, 84, 96, 96, 102, 102, 118, 118, 131, 131, 153, 153, 167, 167, 185, 185, 190, 190, 196, 196, 198, 198, 208, 208, 223, 223, 233, 233, 245, 245, 267, 267, 285, 285, 297, 297, 314, 314, 379, 379, 418, 418, 426, 426, 458, 458, 512, 512, 538, 538]}, "(0, ζ, 0)": {"ζ = 0": [0, 0, 0, 29, 39, 63, 64, 65, 66, 73, 84, 85, 88, 102, 102, 104, 111, 122, 129, 133, 147, 148, 167, 168, 170, 179, 192, 195, 196, 197, 198, 205, 211, 216, 221, 227, 231, 239, 244, 246, 264, 271, 289, 291, 297, 297, 298, 313, 379, 418, 419, 423, 425, 455, 458, 458, 489, 510, 514, 537], "ζ = 1/4*": [50, 54, 60, 63, 67, 68, 84, 86, 97, 99, 105, 106, 109, 111, 117, 120, 128, 132, 136, 140, 155, 158, 159, 165, 167, 172, 183, 187, 189, 196, 206, 215, 226, 228, 235, 239, 243, 250, 254, 263, 263, 271, 276, 280, 292, 293, 295, 308, 389, 390, 395, 397, 437, 450, 460, 467, 495, 501, 514, 518], "ζ = 1/2": [71, 71, 73, 73, 82, 82, 91, 91, 103, 103, 109, 109, 113, 113, 115, 115, 145, 145, 150, 150, 162, 162, 165, 165, 179, 179, 181, 181, 201, 201, 207, 207, 247, 247, 248, 248, 255, 255, 257, 257, 275, 275, 277, 277, 291, 291, 295, 295, 381, 381, 382, 382, 434, 434, 435, 435, 516, 516, 519, 519]}, "(0, 0, ζ)": {"ζ = 0": [0, 0, 0, 29, 39, 63, 64, 65, 66, 73, 84, 84, 88, 102, 102, 104, 114, 122, 129, 133, 147, 148, 167, 168, 170, 179, 189, 192, 195, 196, 197, 205, 211, 216, 224, 227, 231, 235, 239, 244, 246, 271, 289, 295, 297, 298, 313, 336, 379, 379, 418, 419, 423, 458, 458, 473, 489, 510, 514, 538], "ζ = 1/4*": [26, 30, 36, 46, 57, 59, 59, 62, 77, 78, 81, 82, 93, 98, 101, 102, 103, 115, 130, 134, 148, 148, 167, 169, 169, 176, 186, 189, 192, 193, 194, 194, 210, 216, 221, 222, 233, 236, 244, 246, 254, 276, 282, 292, 294, 296, 325, 334, 379, 379, 417, 418, 441, 458, 458, 468, 490, 508, 516, 524], "ζ = 1/2": [47, 47, 51, 51, 51, 51, 62, 62, 79, 79, 83, 83, 97, 97, 103, 103, 114, 114, 125, 125, 147, 147, 162, 162, 172, 172, 182, 182, 190, 190, 192, 192, 214, 214, 219, 219, 235, 235, 245, 245, 277, 277, 286, 286, 288, 288, 331, 331, 380, 380, 418, 418, 456, 456, 458, 458, 498, 498, 519, 519]}}, "density_of_states": {"bin_width_cm-1": 40, "percent_of_modes": [1, 10, 16, 9, 14, 9, 14, 7, 0, 5, 5, 3, 7, 0]}, "mean_frequency_cm-1": 228, "mean_frequency_by_element_cm-1": {"Dy": 120, "O": 433, "S": 233}, "debye_temperature_of_the_mean_frequency_K": 437, "widest_gap_cm-1": 43, "branch_groups": [{"branches": 48, "range_cm-1": [0, 336], "kinetic_energy_percent": {"Dy": 49, "S": 48}}, {"branches": 12, "range_cm-1": [379, 539], "kinetic_energy_percent": {"O": 92}}], "zero_point_energy_meV_per_atom": 42.4, "vibrational_free_energy_meV_per_atom": {"50 K": 42, "100 K": 39, "200 K": 23, "298 K": -2, "600 K": -120, "1000 K": -335}, "vibrational_entropy_J_per_K_mol_atoms": {"50 K": 2.9, "100 K": 9.2, "200 K": 20.4, "298 K": 28.8, "600 K": 45.1, "1000 K": 57.6}, "isochoric_heat_capacity_J_per_K_mol_atoms": {"50 K": 5.7, "100 K": 12.7, "200 K": 19.5, "298 K": 22.1, "600 K": 24.1, "1000 K": 24.6}, "isochoric_specific_heat_at_298_K_J_per_g_K": 0.272, "mean_on_site_force_constant_N_per_m": {"Dy": 171, "O": 183, "S": 111}, "rms_displacement_along_one_axis_at_298_K_Å": {"Dy": 0.077, "O": 0.076, "S": 0.086}, "rms_displacement_along_one_axis_at_0_K_Å": {"Dy": 0.033, "O": 0.052, "S": 0.051}, "rms_displacement_by_axis_at_298_K_Å": {"Dy": {"a": 0.082, "b": 0.074, "c": 0.076}, "O": {"a": 0.077, "b": 0.075, "c": 0.076}, "S": {"a": 0.093, "b": 0.084, "c": 0.081}}}, "ground_state": {"method": "r²SCAN", "program": "our DFT code", "energy_above_hull_meV_per_atom": 12, "magnetic_order_without_4f_moments": "none"}, "notes_on_the_results": {"notes": ["The zone's boundary is listed only where a wave doubles the cell. The softest mode there has 82% of its kinetic energy on Dy and 14% on S, and moves the atoms mostly along b."]}, "run_times": {"this_property": ["Our DFT code, r²SCAN single point (20 atoms, 48 k-points): 41 s on 4 vCPUs (Intel Xeon).", "Our DFT code, r²SCAN single point, 82 runs: from 8 s (20 atoms, 48 k-points) to 1.9 min (40 atoms, 24 k-points) on 16 vCPUs, summing to 54 min.", "Our DFT code, r²SCAN DFPT permittivity and Born charges with their ground state (20 atoms, 40 k-points, 384-point k-mesh for the field's response in a reduced basis): 9.8 min on 16 vCPUs (Intel Xeon).", "phonopy, phonon spectrum and thermal properties from given force constants (20 atoms): 3 s on 4 vCPUs (AMD EPYC).", "phonopy, phonon density of states from given force constants (20 atoms): 2 s on 4 vCPUs (AMD EPYC).", "phonopy, phonon dispersion from given force constants (20 atoms): 1 s on 4 vCPUs (Intel Xeon).", "Together these used 17 vCPU-hours."]}}